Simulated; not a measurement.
{"formula": "SrIr3Ge7", "space_group": "R-3c", "property": "electric field gradients and quadrupole couplings", "method": {"name": "r²SCAN", "program": "dft", "known_error": "These runs use's own PAW data, which differ from the ground state's."}, "notes": ["The gradients are for atoms at rest. Vzz is the tensor's principal value of largest size. A coupling is the size of eQVzz/h, for the isotope's tabulated quadrupole moment Q (Stone, IAEA, INDC(NDS)-0833, 2021). A site's number counts its element's sites in the structure's order.", "Spin–orbit coupling is left out, which can move the gradients at and beside Ir. In our tests it moved some heavy elements' by next to nothing, and Bi's in Bi₂Se₃ by over half."], "caution": "Some of these results are doubtful; see the notes after them.", "structure": {"cell": {"a": 7.937, "c": 20.9}, "sites": [["Sr", "6b", 0, 0, 0], ["Ir", "18e", 0.3166, 0, 0.25], ["Ge", "6a", 0, 0, 0.25], ["Ge", "36f", 0.0141, 0.2077, 0.1364]], "relaxed_in": "r²SCAN", "starting_structure": "a calculated one from the Alexandria database"}, "values": {"sites": {"Sr": {"Vzz_1e21_V_per_m2": 3.59, "asymmetry": 0.0, "isotope": "87Sr", "quadrupole_coupling_size_MHz": 26.5, "highest_NQR_line_MHz": 4.41}, "Ir": {"Vzz_1e21_V_per_m2": 6.94, "asymmetry": 0.66, "Vzz_axis": "towards a neighbouring Ge", "isotope": "191Ir", "quadrupole_coupling_size_MHz": 137, "highest_NQR_line_MHz": 73.3}, "Ge1": {"Vzz_1e21_V_per_m2": 14.3, "asymmetry": 0.0, "isotope": "73Ge", "quadrupole_coupling_size_MHz": 67.6, "highest_NQR_line_MHz": 11.3}, "Ge2": {"Vzz_1e21_V_per_m2": 12.0, "asymmetry": 0.49, "isotope": "73Ge", "quadrupole_coupling_size_MHz": 56.8, "highest_NQR_line_MHz": 9.28}}}, "ground_state": {"method": "r²SCAN", "program": "dft", "energy_above_hull_meV_per_atom": 5, "magnetic_order": "none"}, "notes_on_the_results": {"notes": ["By Löwdin's projections in the DFT code, Ir's d orbitals hold 8.07 electrons, and dxy + dx²−y² − (dxz + dyz)/2 − dz² is +0.08, with z along the axis of Vzz. These counts move charge from anions to cations, so they compare only between sites with like neighbours, and to about 0.03 electron. A positive imbalance makes Vzz more positive, but uneven p orbitals, which aren't counted, often outweigh it.", "The gradient at Ir is less sure than the known error says.", "At Sr, Ge1 and Ge2, a coarser mesh of k-points may change the gradient by up to a quarter, or by 0.04 × 10²¹ V/m² where it is small."]}, "run_times": {"this_property": ["r²SCAN single point with electric field gradients (22 atoms, 8×8×8 k-mesh): 2.6 min on 4 vCPUs (Intel Xeon).", "r²SCAN single point with electric field gradients on a coarser k-mesh as a check (22 atoms, 320 k-points): 2.8 min on 4 vCPUs (Intel Xeon).", "r²SCAN single point (22 atoms, 320 k-points): 31 s on 16 vCPUs (Intel Xeon).", "Together these used 30 vCPU-minutes."]}}